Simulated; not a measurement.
{"formula": "PrSc(BO3)2", "space_group": "R-3", "property": "band gap", "method": {"name": "HSE06, without phonons or spin–orbit coupling", "program": "our DFT code"}, "notes": ["Real 4f levels can lie within the gap, and absorb light below it.", "Coordinates of k are in the reciprocal axes of the conventional cell.", "The remaining notes are on the crystal's structure and ground state.", "Pr is calculated as trivalent, with its 4f electrons held in the core, so their moment and levels are left out. Its PAW file is pslibrary's, regenerated with an added f projector that was set by agreement with VASP.", "Pr's filled 4f level can really lie above the anions' bands, and narrow the gap greatly. Pr₂O₃'s measured optical gap is 3.9 eV (quoted by Boust et al., arXiv:2110.00400), while in our test HSE06 gave 5.3 with Pr's 4f shell frozen."], "values": {"band_gap_eV": 6.42, "gap_type": "direct", "valence_top_at": "zone-boundary point k = (0, 0.5, 1)", "conduction_bottom_at": "zone-boundary point k = (0, 0.5, 1)", "least_direct_gap_eV": 6.42}, "structure": {"cell": {"a": 4.963, "c": 16.421}, "sites": [["Pr", "3a", 0, 0, 0], ["Sc", "3b", 0, 0, 0.5], ["B", "6c", 0, 0, 0.2418], ["O", "18f", 0.0396, 0.2949, 0.2439]], "relaxed_in": "r²SCAN", "starting_structure": "a calculated one from the Alexandria database"}, "ground_state": {"method": "r²SCAN", "program": "our DFT code", "energy_above_hull_meV_per_atom": 21, "band_gap_eV": 5.1, "magnetic_order_without_4f_moments": "none"}, "notes_on_the_results": {"on_the_method": {"known_error": "In our tests on 19 crystals other than halides to which it gave over 6 eV, HSE06 missed the measured gap, mostly an edge of absorption, by 0.65 eV on average, and was usually too narrow."}}, "run_times": {"this_property": ["Our DFT code, HSE06 single point with band energies (10 atoms, 50 k-points, bands at 2 k-points): 20 s on 16 vCPUs (Intel Xeon)."]}}